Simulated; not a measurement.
{"formula": "La2ZnO4", "space_group": "Pnma", "property": "refractive index and optical absorption", "method": {"name": "r²SCAN by independent particles, moved to HSE06's gap, without excitons, local fields, phonons or spin–orbit coupling", "program": "dft", "known_error": "In our tests on 54 crystals with direct gaps over 1.2 eV, it missed the refractive index measured below the gap by 3% on average, while Abbe numbers were about a quarter too high, and absorption near the edge was often only half the measured."}, "notes": ["r²SCAN misplaces the f levels of La, so the transitions from or to them are unreliable.", "The remaining notes are on the crystal's structure and ground state.", "The gap in r²SCAN is typically 20 to 30% too narrow, by our tests."], "values": {"refractive_index_at_long_wavelengths": 1.91, "electronic_permittivity": 3.67, "refractive_index_at_589_nm": 1.95, "refractive_index_at_589_nm_by_polarisation": {"along a": 1.96, "along b": 1.96, "along c": 1.94}, "birefringence_at_long_wavelengths": 0.021, "birefringence_at_589_nm": 0.021, "abbe_number": 34, "onset_of_direct_absorption_at_1_per_μm_eV": 4.56, "onset_above_band_gap_eV": 0.2, "onset_of_direct_absorption_at_10_per_μm_eV": 5.32, "direct_absorption_at_589_nm_per_μm": 0, "efficiency_of_an_ideal_solar_cell_0.5_μm_thick_by_direct_absorption_percent": 0.0}, "structure": {"cell": {"a": 11.388, "b": 3.835, "c": 11.046}, "sites": [["La", "4c", 0.0972, 0.25, 0.1935], ["La", "4c", 0.113, 0.25, 0.5932], ["Zn", "4c", 0.1897, 0.25, 0.8838], ["O", "4c", 0.0178, 0.25, 0.3933], ["O", "4c", 0.0341, 0.25, 0.8265], ["O", "4c", 0.2535, 0.25, 0.0368], ["O", "4c", 0.28, 0.25, 0.7403]], "relaxed_in": "r²SCAN", "starting_structure": "a calculated one from the Materials Project"}, "ground_state": {"method": "r²SCAN", "program": "dft", "energy_above_hull_meV_per_atom": 37, "magnetic_order": "none"}, "notes_on_the_results": {"notes": ["Every transition is moved up by 1.07 eV, which makes the least direct gap 4.39 eV, as in HSE06. The band gap in HSE06 is 4.36 eV, and without phonons nothing is absorbed between the two.", "The transition across r²SCAN's least direct gap, at Γ, is weak: its Kane energy 2|p|²/m is 0.60 eV, as a mean over polarisations (1.8 along a, 0.00 along b and 0.00 along c). The first transition at that point whose mean Kane energy is 1 eV or more lies 0.91 eV higher.", "Some polarisation reaches 1 per μm at 4.42 eV, and at 5.07 eV all of them do, a spread of 0.65 eV. By axis, it is first reached at 4.42 eV along a, 5.07 eV along b and 4.64 eV along c.", "Up to 11 eV, the mean ε₂, smoothed, has a peak of 4.6 at 7.7 eV.", "The onsets share the error of HSE06's gap. In our tests on crystals other than halides to which it gave 4 to 6 eV, HSE06 missed 14 measured band gaps by 0.4 eV on average, nearly always too narrow, and 28 edges of absorption by as much, either way."]}, "run_times": {"this_property": ["HSE06 single point with band energies (28 atoms, 12 k-points, bands at 2 k-points): 3.6 min on 16 vCPUs (AMD EPYC).", "r²SCAN single point with independent-particle optics, 2 runs (28 atoms, 40 k-points): 61 s (1 k-point for the optics, 144 empty bands) and 17 min (193 empty bands) on 4 vCPUs (AMD EPYC).", "Together these used 2.2 vCPU-hours."]}}